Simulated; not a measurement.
{"formula": "Sr4Hf3O10", "space_group": "I4/mmm", "property": "Seebeck coefficient against doping and temperature", "of": {"carriers": "electrons"}, "method": {"name": "Boltzmann equation at a constant relaxation time, on r²SCAN's bands with spin–orbit coupling", "program": "The DFT code and BoltzTraP2 26.3.1", "known_error": "In our only tests with gaps over 1 eV in r²SCAN, on three oxides and TiCoSb, whose gaps reach 2.2 eV, it fell short of all 14 measured coefficients, typically by a third. Our checks add no k-points between the lines that a note describes, so a value can occasionally be off by several times what they show, above all where many bands cross near an edge, as in a supercell."}, "notes": ["Each mass is that of one parabolic band with as many electrons and the same conductivity or Seebeck coefficient.", "While one sign of carrier conducts, the coefficient depends on how the relaxation time changes with energy, and not on its length. The second set of values has scattering in proportion to the density of states, which in doped crystals missed measurements by more, nearly always falling short, and sometimes had the wrong sign.", "Doping only moves the Fermi level in the static crystal's bands, which is crude at 10²¹ per cm³. Phonon drag and polarons are left out, and whether the crystal can be so doped or so heated isn't calculated.", "The remaining notes are on the crystal's structure and ground state.", "The gap in r²SCAN is typically 20 to 30% too narrow, by our tests."], "caution": "Some of these results are doubtful; see the notes after them.", "values": {"net_doping_per_cm3": [1e+18, 1e+19, 1e+20, 1e+21], "seebeck_coefficient_microvolt_per_K": {"300 K": [-457, -261, -94, -31], "600 K": [-543, -346, -162, -61], "900 K": [-600, -403, -214, -92]}, "seebeck_coefficient_with_scattering_by_density_of_states_microvolt_per_K": {"300 K": [-428, -234, -54, 4], "600 K": [-498, -300, -114, 0], "900 K": [-542, -344, -152, -14]}, "seebeck_coefficient_by_axis_microvolt_per_K": {"a": {"300 K": [-458, -262, -94, -29], "600 K": [-543, -346, -162, -58], "900 K": [-598, -401, -212, -89]}, "c": {"300 K": [-387, -192, -67, -61], "600 K": [-546, -357, -251, -107], "900 K": [-724, -530, -362, -139]}}, "conductivity_over_relaxation_time_1e18_per_ohm_m_s": {"300 K": [0.051, 0.51, 4.9, 36], "600 K": [0.049, 0.49, 4.8, 35], "900 K": [0.046, 0.46, 4.5, 34]}, "conductivity_over_relaxation_time_by_axis_1e18_per_ohm_m_s": {"a": {"300 K": [0.075, 0.75, 7.4, 50], "600 K": [0.073, 0.72, 7.1, 49], "900 K": [0.068, 0.68, 6.6, 49]}, "c": {"300 K": [0.0025, 0.022, 0.11, 7.4], "600 K": [0.0016, 0.016, 0.14, 6.8], "900 K": [0.0021, 0.021, 0.24, 6.4]}}, "fermi_level_above_the_conduction_band_bottom_eV": {"300 K": [-0.07, -0.01, 0.1, 0.41], "600 K": [-0.2, -0.08, 0.07, 0.39], "900 K": [-0.35, -0.17, 0.03, 0.37]}, "conductivity_mass_in_electron_masses": {"300 K": [0.56, 0.56, 0.57, 0.79], "600 K": [0.58, 0.58, 0.59, 0.8], "900 K": [0.61, 0.61, 0.63, 0.82]}, "seebeck_mass_in_electron_masses": {"300 K": [0.75, 0.74, 0.72, 1.0], "600 K": [0.73, 0.73, 0.74, 1.0], "900 K": [0.76, 0.76, 0.78, 1.1]}, "highest_power_factor_over_relaxation_time_1e10_W_per_m_K2_s": {"300 K": 4.5, "600 K": 13, "900 K": 29}, "doping_at_that_power_factor_per_cm3": {"300 K": 4e+19, "600 K": 1e+21, "900 K": 1e+21}, "seebeck_coefficient_at_that_power_factor_microvolt_per_K": {"300 K": -148, "600 K": -61, "900 K": -92}, "with_a_coefficient_of_at_least_100_microvolt_per_K": {"highest_power_factor_over_relaxation_time_1e10_W_per_m_K2_s": {"600 K": 13, "900 K": 27}, "doping_at_that_power_factor_per_cm3": {"600 K": 2e+20, "900 K": 7e+20}, "seebeck_coefficient_at_that_power_factor_microvolt_per_K": {"600 K": -134, "900 K": -100}}, "gap_of_these_bands_eV": 4.27}, "structure": {"cell": {"a": 4.112, "c": 29.123}, "sites": [["Sr", "4e", 0, 0, 0.2957], ["Sr", "4e", 0, 0, 0.4303], ["Hf", "2a", 0, 0, 0], ["Hf", "4e", 0, 0, 0.1424], ["O", "4c", 0, 0.5, 0], ["O", "4e", 0, 0, 0.0708], ["O", "4e", 0, 0, 0.2132], ["O", "8g", 0, 0.5, 0.1409]], "relaxed_in": "r²SCAN", "starting_structure": "a calculated one from the Materials Cloud three-dimensional crystals database, as copied in the data set Massive Atomic Diversity"}, "ground_state": {"method": "r²SCAN", "program": "dft", "energy_above_hull_meV_per_atom": 30, "magnetic_order": "none"}, "notes_on_the_results": {"notes": ["The bands have a gap of 4.27 eV, against a gap of 4.30 eV without spin–orbit coupling.", "The sums count the calculated bands' states within 1.2 eV of the band edges, with BoltzTraP2's limit on the Fermi function's argument (fd._FD_XMAX) set to 60. For the second set, our script finds the mean squared velocity at each energy in bins of 0.005 meV, on up to eight randomly shifted k-meshes.", "BoltzTraP2 interpolated the bands from 186 k-points that symmetry leaves distinct, and misses further points near the edges by about 1 meV. The crystal's lattice planes lie up to 14.6 Å apart, so each k-point near a band edge was put on a line of 12 across the zone, at right angles to those planes. As a check, the sums were repeated with lines of half as many, and with a Fourier series that is smoother from one line to the next, each time with other random shifts. That changes the given tables of Seebeck coefficients and conductivities by 4% or less, with a coefficient's size taken as at least 86 μV/K and at most 500.", "The values without an axis are for grains of all orientations side by side. It can conduct under 5% as well along c as it does at best, so the coefficient there is of little use.", "The highest power factor is sought among the dopings of 10¹⁷ to 10²¹ per cm³ that give the coefficient the carriers' own sign, and leave the Fermi level within 0.5 eV of the gap. At 600 and 900 K it is still rising at one of those limits. At 600 and 900 K its coefficient is under 100 μV/K in size, so the carriers' own conduction of heat would leave a poor thermoelectric.", "The remaining notes are on the crystal's structure and ground state.", "Another structure of this formula, one from the Materials Project in space group Cmce, lies 20 meV per atom below the crystal."]}, "run_times": {"this_property": ["r²SCAN+SOC single point with band energies, 4 runs (17 atoms, 49 k-points): from 38 s (bands at 8 k-points) to 7.2 min (bands at 136 k-points) on 16 vCPUs, summing to 11 min.", "BoltzTraP2, band interpolation and Boltzmann transport, 3 runs (17 atoms, 23 bands): from 23 s (107 irreducible k-points) to 28 s (186 irreducible k-points) on 4 vCPUs (AMD EPYC), summing to 78 s.", "Together these used 2.9 vCPU-hours."]}}